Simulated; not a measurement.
{"property": "segregation of a dopant, solute or vacancy to a planar fault", "host": "Cu", "host_structure": "fcc", "fault": "intrinsic stacking fault on (1 1 1)", "guest": "W on a site of Cu", "series": ["Guests on sites of Cu at the intrinsic stacking fault on (1 1 1) in fcc Cu"], "definition": "A segregation energy is that of the cell with the guest at a site, less that with it at the reference, 11.4 Å from the fault's middle. A negative one means that the fault binds the guest.", "method": "r²SCAN, with plane waves and PAW, in a fixed periodic cell of 132 sites, in which the faults lie 23 Å apart and the guest 8.8 Å from its images. The learned potential PET-MAD, which knows no charge, relaxed 15 starts, with the guest or its neighbours pushed off each site. r²SCAN relaxed every atom, from each ideal site, keeping each start's symmetry. The plane waves faded out smoothly about a cutoff of 450 eV, with Gaussian smearing of 0.2 eV, and energies are taken to zero width. It was relaxed on 4×4×1 k-points, and its energy is on 7×7×2. The DFT code's search for lower electronic states ran on each final structure, on the coarser mesh, and included magnetic ones. PBEsol and RPBE repeated the main sites as single points on r²SCAN's structures, at 360 and 360 eV. The structures were scaled by 0.997 for PBEsol and 1.027 for RPBE, which brings the pure host to that functional's own volume. There is no spin–orbit coupling, and no vibration or temperature. Neighbours are listed out to 3.08 Å, or to 1.22 times the nearest one's distance if that is more.", "known_errors": "No segregation energy has been checked directly. The changes that they imply in an intrinsic fault's energy missed their check against four measured alloys of Cu and Ag, with 5 to 10% of solute: all fell, as measured, but the median error was 75% (8 mJ/m²), and the three of Cu fell too far. Wider or longer cells, or denser k-meshes, moved the energies of ten substitutional solutes in nonmagnetic elemental metals by 0.005 eV (5%) on average, and at most by 0.02. Larger cells weren't tried in compounds. A search with three times the starts and no symmetry changed one of 13 cases drawn at random, none of them an interstitial, by over 0.01 eV. That was Ni in TiN, by 0.06, which can leave its site in several directions. A metal's expansion is an estimate, corrected by the finer mesh's stress and a guessed stiffness, and can differ by 0.05 Å from its relaxed structure's.", "segregation_energy_on_the_site_nearest_the_fault's_middle_eV": {"r2SCAN": 0.066, "PBEsol": 0.056, "RPBE": 0.058}, "agreement": "The methods agree on the sign. They span 0.01, or 17% of their mean size.", "lowest_site_near_the_fault": {"height_ang": -5.17, "segregation_energy_eV": {"r2SCAN": -0.016, "PBEsol": -0.017, "RPBE": -0.011}}, "sites": [{"height_ang": -1.04, "segregation_energy_eV": {"r2SCAN": 0.066, "PBEsol": 0.056, "RPBE": 0.058}, "r2SCAN": {"without_the_guest": {"stacking": "hexagonal", "neighbours_ang": "9 Cu at 2.529, 3 Cu at 2.535", "bader_charge_e": 0.0}, "neighbours_ang": "6 Cu at 2.564, 6 Cu at 2.580", "move_off_the_site_ang": 0.0, "bader_charge_e": 0.59, "segregation_on_the_coarser_mesh_eV": 0.057}}, {"height_ang": -3.1, "segregation_energy_eV": {"r2SCAN": -0.014, "PBEsol": -0.015, "RPBE": -0.005}, "r2SCAN": {"without_the_guest": {"stacking": "cubic", "neighbours_ang": "12 Cu at 2.528", "bader_charge_e": 0.0}, "neighbours_ang": "9 Cu at 2.566, 3 Cu at 2.574", "move_off_the_site_ang": 0.01, "bader_charge_e": 0.59, "segregation_on_the_coarser_mesh_eV": -0.023}}, {"height_ang": -5.17, "segregation_energy_eV": {"r2SCAN": -0.016, "PBEsol": -0.017, "RPBE": -0.011}, "r2SCAN": {"without_the_guest": {"stacking": "cubic", "neighbours_ang": "12 Cu at 2.528", "bader_charge_e": 0.0}, "neighbours_ang": "6 Cu at 2.565, 6 Cu at 2.570", "move_off_the_site_ang": 0.0, "bader_charge_e": 0.58, "segregation_on_the_coarser_mesh_eV": -0.004}}, {"height_ang": -9.3, "segregation_energy_eV": {"r2SCAN": -0.002}, "r2SCAN": {"without_the_guest": {"stacking": "cubic", "neighbours_ang": "12 Cu at 2.528", "bader_charge_e": 0.0}, "neighbours_ang": "6 Cu at 2.565, 6 Cu at 2.571", "move_off_the_site_ang": 0.0, "bader_charge_e": 0.58, "segregation_on_the_coarser_mesh_eV": -0.007}}, {"height_ang": 11.36, "role": "the reference", "stands_at_eV": 0.0, "r2SCAN": {"without_the_guest": {"stacking": "cubic", "neighbours_ang": "12 Cu at 2.528", "bader_charge_e": 0.0}, "neighbours_ang": "6 Cu at 2.565, 6 Cu at 2.571", "move_off_the_site_ang": 0.0, "bader_charge_e": 0.58}}], "change_in_the_fault's_energy_for_each_percent_of_those_sites_mJ_per_m2": {"about": "It's an estimate for dilute guests spread at random, with no segregation. One part sums the energies on the 6 atomic planes of Cu nearest the fault, and is uncertain by about 0.9, from the reference alone. The other is from the fault's own stress, as each per cent changes the lattice by +0.169%, taken as alike along all axes.", "r2SCAN": 2.6, "its_parts": {"from_the_sites": 2.1, "from_the_lattice": 0.6}}, "relaxation_volume_at_the_reference_from_the_cell's_pressure_r2SCAN_ang3": 5.8, "clean_fault_r2SCAN": {"energy_mJ_per_m2": 50.4, "expansion_along_the_normal_ang": 0.01, "volume_for_each_site_ang3": 11.43}, "perfect_crystal_r2SCAN": {"space_group": "Fm-3m (225)", "unstrained_cell_to_which_the_indices_refer": {"a_ang": 3.576, "b_ang": 3.576, "c_ang": 3.576, "alpha": 90.0, "beta": 90.0, "gamma": 90.0}, "bulk_modulus_at_fixed_shape_and_sites_GPa": 162}, "structures_r2SCAN": {"about": "The atoms are those nearest the guest, in Å from it, with z along the fault's normal.", "cell_ang": [[7.585, -4.379, 0.0], [0.0, 8.759, 0.0], [0.0, 0.0, 22.719]], "at_a_height_of_-1.04_ang": ["W 0.000 0.000 0.000", "Cu 1.296 2.212 -0.002", "Cu 2.563 0.016 -0.002", "Cu -1.268 -2.228 -0.002", "Cu 1.268 -2.228 -0.002", "Cu -2.563 0.016 -0.002", "Cu -1.296 2.212 -0.002", "Cu 1.281 0.740 2.112", "Cu 0.000 -1.480 2.112", "Cu -1.281 0.740 2.112", "Cu 1.282 0.740 -2.115", "Cu 0.000 -1.480 -2.115", "Cu -1.282 0.740 -2.115", "Cu -2.517 -1.453 -2.070", "Cu 2.517 -1.453 -2.070", "Cu 0.000 2.906 -2.070", "Cu -2.518 -1.454 2.076", "Cu 2.518 -1.454 2.076", "Cu 0.000 2.908 2.076", "Cu 0.000 0.000 4.161", "Cu -3.780 -2.182 -0.002", "Cu 0.000 4.364 -0.002", "Cu 3.780 -2.182 -0.002", "Cu 1.262 -3.662 2.082", "Cu -2.541 2.924 2.082", "Cu 1.261 -3.665 -2.080", "Cu -2.543 2.924 -2.080", "Cu -1.265 -0.730 -4.159", "Cu 0.000 1.461 -4.159", "Cu 1.265 -0.730 -4.159"], "at_the_reference": ["W 0.000 0.000 0.000", "Cu 1.282 2.221 0.000", "Cu 2.565 0.000 0.000", "Cu -1.282 -2.221 0.000", "Cu 1.282 -2.221 0.000", "Cu -2.565 0.000 0.000", "Cu -1.282 2.221 0.000", "Cu 1.284 0.741 -2.101", "Cu -1.284 -0.741 2.101", "Cu 1.284 -0.741 2.101", "Cu 0.000 -1.482 -2.101", "Cu 0.000 1.482 2.101", "Cu -1.284 0.741 -2.101", "Cu 2.524 1.457 2.070", "Cu -2.524 -1.457 -2.070", "Cu 0.000 -2.914 2.070", "Cu 2.524 -1.457 -2.070", "Cu -2.524 1.457 2.070", "Cu 0.000 2.914 -2.070", "Cu 3.793 2.190 0.000", "Cu 0.000 4.379 0.000", "Cu 3.793 -2.190 0.000", "Cu 2.539 -2.925 2.074", "Cu 1.263 -3.662 -2.074", "Cu -1.263 3.662 2.074", "Cu -2.539 2.925 -2.074", "Cu 1.265 0.730 4.147", "Cu -1.265 -0.730 -4.147", "Cu 0.000 -1.460 4.147", "Cu 1.265 -0.730 -4.147"]}, "run_times": ["r²SCAN relaxation of the perfect crystal, in the DFT code (1 atoms): 12 s on 8 vCPUs (AMD EPYC).", "r²SCAN relaxation of a fault, with single points of it and of the perfect crystal, in the DFT code (11 atoms): 221 s on 16 vCPUs (AMD EPYC).", "a search of a guest's sites and forms on the learned potential PET-MAD (132 atoms): 50 s on 16 vCPUs (AMD EPYC).", "r²SCAN runs of the wide cell without a guest, in the DFT code, 2 runs (132 atoms): 76 to 160 s each on 16 vCPUs (AMD EPYC).", "r²SCAN relaxation and single point of a guest at one site, in the DFT code, 5 runs (132 atoms): 621 to 1,652 s each on 16 vCPUs (AMD EPYC).", "PBEsol search for the perfect crystal's volume, in the DFT code (1 atoms): 4 s on 8 vCPUs (AMD EPYC).", "PBEsol single points on r²SCAN's structures, in the DFT code, 4 runs (132 atoms): 285 to 623 s each on 16 vCPUs (AMD EPYC).", "RPBE search for the perfect crystal's volume, in the DFT code (1 atoms): 6 s on 8 vCPUs (AMD EPYC).", "RPBE single points on r²SCAN's structures, in the DFT code, 4 runs (132 atoms): 233 to 509 s each on 16 vCPUs (AMD EPYC)."]}